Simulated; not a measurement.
{"formula": "Ca3Cu2Ge2", "space_group": "Pbcm", "property": "band gap", "method": {"name": "HSE06, without phonons or spin–orbit coupling", "program": "dft", "known_error": "In our tests HSE06 closed several narrow gaps, of up to 0.3 eV, and an optical one of 0.75 eV. A zero can also be false where the real crystal has a lower symmetry."}, "caution": "The crystal's structure or ground state is in some doubt; see the notes after the results.", "values": {"band_gap_eV": 0.0}, "structure": {"cell": {"a": 5.556, "b": 8.125, "c": 13.185}, "sites": [["Ca", "4d", 0.1552, 0.2426, 0.25], ["Ca", "8e", 0.3731, 0.6183, 0.6057], ["Cu", "8e", 0.1105, 0.5292, 0.0857], ["Ge", "4c", 0.1428, 0.25, 0], ["Ge", "4d", 0.3246, 0.5907, 0.25]], "relaxed_in": "r²SCAN", "starting_structure": "a calculated one from the Alexandria database"}, "ground_state": {"method": "r²SCAN", "program": "dft", "energy_above_hull_meV_per_atom": 25, "band_gap_eV": 0.0, "magnetic_order": "none"}, "notes_on_the_results": {"notes": ["The bands touch, cross or nearly do, so any gap is under 0.05 eV.", "The band edges aren't followed once the gap has closed, so how far the bands overlap or have crossed is unknown.", "The remaining notes are on the crystal's structure and ground state.", "The ground state's bands, in r²SCAN, touch or overlap only slightly, and that functional can close a real gap."]}, "run_times": {"this_property": ["HSE06 single point with band energies (28 atoms, 30 k-points, bands at 8 k-points): 78 s on 32 vCPUs (Intel Xeon)."]}}